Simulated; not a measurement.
{"formula": "Pd2Au7", "space_group": "P-31m", "property": "relaxed structure and formation energy", "method": {"name": "r²SCAN", "program": "dft", "known_error": "On alloys and other crystals with few anions or none in our tests, it missed measured formation enthalpies by 0.05 eV per atom and volumes by 1.5% on average. Its competing phases and elements may have used any of our builds. Put on one zero, their energies agreed within 0.13 meV per atom in nine of ten, but about one magnetic run in fifty ended in another state."}, "notes": ["A learned potential took the relaxation's first steps, and DFT finished it. No distortion of lower symmetry was looked for, except any that an order of spins or orbitals brings, so the crystal may be unstable against one.", "The values with spin–orbit coupling rest on a further run, with no atom moved. All the others leave it out.", "The hull is built from a list of measured and predicted phases of these elements, in the same method. Most of those were relaxed by a learned potential and then loosely by DFT, which in a few left the potential's cell as it was.", "In our tests the cohesive energies of 22 transition metals missed by 0.4 eV per atom on average, and a compound carries its elements' errors in proportion.", "The states at the Fermi level are averaged over about 0.1 eV.", "A label such as Au1 counts that element's sites, in the structure's order.", "The formation energy is relative to fcc Pd (ferromagnetic in r²SCAN, unlike the real metal; the moments lower that metal by about 10 meV per Pd atom) and fcc Au.", "Our list of phases has no other structure of this formula, so none was compared."], "values": {"formation_energy_eV_per_atom": -0.063, "energy_above_hull_meV_per_atom": 21, "cohesive_energy_eV_per_atom": 3.64, "band_gap_eV": 0.0, "states_at_fermi_level_per_eV_per_atom": 0.31, "unenhanced_sommerfeld_coefficient_mJ_per_K2_per_mol_of_atoms": 0.73, "density_g_per_cm3": 17.37, "volume_Å3_per_atom": 16.91, "magnetic_order": "none", "formation_energy_with_spin_orbit_eV_per_atom": -0.069, "band_gap_with_spin_orbit_eV": 0.0, "states_at_fermi_level_with_spin_orbit_per_eV_per_atom": 0.32, "dimensions_of_bonding": 3, "is_polar": false, "nearest_neighbours_Å": {"Pd–Au": 2.85, "Au–Au": 2.86}, "neighbours": {"Pd": "9 Au (6 at 2.85 and 3 at 2.89 Å) and 3 Pd at 2.89 Å [cuboctahedron]", "Au1": "6 Au at 2.86 Å and 6 Pd at 2.89 Å [cuboctahedron]", "Au2": "2 Pd at 2.85 Å and 10 Au at 2.86 to 2.93 Å [cuboctahedron]"}, "lowest_mixture_of_other_formulas": [{"formula": "PdAu3", "space_group": "P4/mmm", "share_of_atoms": 0.667, "formation_energy_eV_per_atom": -0.094, "structure_is_by_analogy": true}, {"formula": "PdAu5", "space_group": "Cmmm", "share_of_atoms": 0.333, "formation_energy_eV_per_atom": -0.064, "structure_is_from": "Alexandria"}], "energy_above_that_mixture_meV_per_atom": 21}, "structure": {"cell": {"a": 5.002, "c": 7.023}, "sites": [["Pd", "2c", "1/3", "2/3", 0], ["Au", "1a", 0, 0, 0], ["Au", "6k", 0.3357, 0, 0.329]], "relaxed_in": "r²SCAN", "before_relaxation": {"source": "a calculated one from the Alexandria database", "space_group": "P-31m", "cell": {"a": 5.041, "c": 7.126}, "sites": [["Pd", "2c", "1/3", "2/3", 0], ["Au", "1a", 0, 0, 0], ["Au", "6k", 0.3356, 0, 0.3292]]}}, "notes_on_the_results": {"notes": ["The relaxed crystal is itself among the listed phases, one from Alexandria.", "No lower state came from starting with parallel or opposed spins."]}, "run_times": {"relaxation_and_ground_state": ["The learned potential PET-MAD, first guess at the structure, which DFT may not use (9 atoms): 12 s on 4 vCPUs (Intel Xeon).", "r²SCAN single point, 11 runs: from 4 s (9 atoms, 192 k-points, light settings) to 59 s (18 atoms, 96 k-points, spin-polarised, light settings) on 4 vCPUs, summing to 3.3 min.", "r²SCAN single point (18 atoms, 96 k-points, spin-polarised, light settings): 18 s on 16 vCPUs (AMD EPYC).", "r²SCAN relaxation, 2 runs (9 atoms): 56 s (294 k-points, 6 steps) and 69 s (700 k-points, 4 steps) on 4 vCPUs (AMD EPYC).", "r²SCAN single point with band energies (9 atoms, 384 k-points, bands at 196 k-points): 28 s on 4 vCPUs (Intel Xeon 6975P-C).", "r²SCAN single point with density of states (9 atoms, 144 k-points, 1,152-point k-mesh for the density of states): 27 s on 4 vCPUs (Intel Xeon Platinum 8124M).", "r²SCAN+SOC single point with density of states (9 atoms, 144 k-points, 1,152-point k-mesh for the density of states): 48 s on 4 vCPUs (AMD EPYC 9R45).", "Together these used 34 vCPU-minutes."]}}